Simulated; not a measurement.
{"material": "P6₃/mmc Hf(0001) on P6/mmm TaB₂(0001)", "family": "joints between two conductors", "design": {"substrate": "TaB2", "film": "Hf", "fit": 1}, "method": "One abrupt interface between two stoichiometric slabs in vacuum, at 0 K, with the film strained to the substrate. Indices are on the axes of each space group's standard setting. Each crystal was relaxed beforehand in r²SCAN+rVV10 in VASP. The learned potential PET-MAD ranked its faces and endings, and with D3 chose the arrangement, and but for magnetic metals and some other magnets set the film's thinning and inner displacements and each slab's far face, which DFT holds as they are. r²SCAN+rVV10 in our DFT code (PAW, 480 eV, dipole correction) relaxed up to 6 Å on each side of the interface, and the same atoms of each slab alone, for up to three pairs of endings. The values are those of the pair with the highest work of separation less the cost of its two cuts, which is the potential's less what the bare slabs gain in DFT.", "check_against_measurements": {"summary": "The works were compared with published values for 30 pairs. The 6 pairs of solid elements, whose values rest on estimated surface energies, were 0.27 J/m² off (root mean square), but the 24 of a metal on a carbide, nitride or boride, mostly measured as liquid drops and then raised by 28% (the median by which the solid metals' calculated surface energies exceed their liquids' measured surface tensions), were 1.3 J/m² too high on average, and their differences hardly beat predicting none (1.15 against 1.26 J/m²). The work functions of 41 faces, nearly all of elements, were 0.31 eV off, and 0.11 eV too low on average. Works between other compounds, and the distance, are unchecked. About a fifth of the library was added after this comparison: most of its magnets, ordered alloys and semimetals, every crystal of over 24 atoms, and those with Pr, Nd or a noble gas.", "properties": {"work of separation": {"bar": "missed, with an error in a change of 1.18 J/m², against a bar of 0.45 and 1.44 for predicting no change", "least_change_taken_as_resolved": "1.45 J/m²"}, "contact potential": {"bar": "missed, with an error in a change of 0.41 eV, against a bar of 0.30 and 0.82 for predicting no change", "least_change_taken_as_resolved": "0.45 eV"}}}, "warnings": ["Nothing tests how far the two crystals would react in time, or whether this interface could be grown. Other faces, endings or oxygen contents can give very different values."], "substrate": {"formula": "TaB2", "space_group": "P6/mmm", "lattice_lengths_A": [3.082, 3.082, 3.31], "face": "(0001)", "cells_in_the_ending": 1, "outer_planes_before_relaxing": "B₂, Ta at 1.7 Å", "on_the_relaxed_bare_face": "each element's outermost atom lies at a depth of 0.0 Å for B and 1.7 Å for Ta", "bare_work_function_eV": 6.32}, "film": {"formula": "Hf", "space_group": "P6_3/mmc", "lattice_lengths_A": [3.183, 3.183, 5.022], "face": "(0001)", "cells_in_the_ending": 1, "outer_planes_before_relaxing": "Hf, Hf at 2.5 Å", "note": "The lattice lengths are the unstrained crystal's, and the bare levels the strained film's.", "bare_work_function_eV": 4.73}, "fit": "1 cell of Hf(0001) on 1 of TaB₂(0001), with [2-1-10] along [11-20], in 8.2 Å² and 17 atoms; the film is strained by −3.2% and −3.2% in the plane and +1.2% along its normal", "values": {"work_of_separation_J_per_m2": 7.37, "shortest_distance_across_A": 2.45, "contact_potential_eV": -1.58}, "standard_errors": {}, "definitions": {"work_of_separation_J_per_m2": "The energy to part the interface into two relaxed slabs, with the film still strained.", "shortest_distance_across_A": "The shortest distance between an atom of the substrate and one of the film.", "contact_potential_eV": "The film's work function less the substrate's, on the bare faces that join."}, "search": ["the learned potential PET-MAD, with D3's dispersion, relaxed 32 placings of 2 pairs of endings, and has a work of separation of 7.83 J/m² for this one", "TaB₂ ends, before relaxing and in one cell of its face, in B₂, Ta at 1.7 Å", "Hf ends, before relaxing and in one cell of its face, in Hf, Hf at 2.5 Å"], "other_endings": [], "bonding": "shortest distance across 2.45 Å (Hf–B, the film's atom first); contacts within 1.17 times their covalent radii and 0.7 Å of both atoms' shortest: Hf–B 72.9 per nm² at 2.45–2.47 Å", "structure": {"cell_A": [[3.082, 0.0, 0.0], [-1.541, 2.669, 0.0], [0.0, 0.0, 38.4]], "symbols": "Ta B B Ta B B Ta B B Ta B B Hf Hf Hf Hf Hf", "substrate_atoms": 12, "positions_from_the_learned_potential_A": [[1.54, 2.67, 7.5], [-0.0, 1.78, 9.05], [1.54, 0.89, 9.05], [1.54, 2.67, 10.72], [0.0, 1.78, 12.37], [1.54, 0.89, 12.37], [0.0, 0.0, 14.03], [-0.0, 1.78, 15.67], [1.54, 0.89, 15.67], [1.54, 2.67, 17.31], [-0.0, 1.78, 18.98], [1.54, 0.89, 18.97], [1.54, 2.66, 30.9], [1.54, 0.88, 28.44], [-1.54, 2.67, 25.85], [1.54, 0.88, 23.31], [-1.54, 2.67, 20.7]], "relaxed_positions_A": [[1.54, 2.67, 7.5], [-0.0, 1.78, 9.05], [1.54, 0.89, 9.05], [1.54, 2.67, 10.72], [0.0, 1.78, 12.37], [1.54, 0.89, 12.37], [0.0, 0.0, 14.03], [-0.0, 1.78, 15.68], [1.54, 0.89, 15.68], [1.54, 2.67, 17.3], [-0.0, 1.78, 19.01], [1.54, 0.89, 18.99], [1.54, 2.66, 30.91], [1.55, 0.88, 28.44], [-1.53, 2.66, 25.86], [1.54, 0.89, 23.31], [-1.54, 2.67, 20.7]], "largest_force_eV_per_A": 0.017}, "run_times": ["structure search with the learned potential PET-MAD and D3 (17 atoms): 59 s on 16 vCPUs (AMD EPYC).", "r²SCAN+rVV10 relaxation of a slab in our DFT code, 3 runs (5 to 17 atoms): 14 to 58 s each on 16 vCPUs (AMD EPYC, Intel Xeon).", "r²SCAN+rVV10 single point of a slab in our DFT code, 3 runs (5 to 17 atoms): 16 to 73 s each on 16 vCPUs (AMD EPYC, Intel Xeon)."]}